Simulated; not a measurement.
{"formula": "YbMnGe", "space_group": "P-62m", "property": "optical response and colour of a metal", "method": {"name": "r²SCAN", "program": "dft", "known_error": "In our tests on 21 metals, its reflectance near 633 nm missed the measured one by 4 percentage points in the median, but by 19 to 28 in copper, TiN and AuAl₂, and in an earlier test by 38 in VN."}, "notes": ["The spectrum is that of independent particles, without local fields or spin–orbit coupling. The free electrons' damping isn't calculated, but taken as 0.1 eV. The transitions between bands are smeared by 0.1 eV, and their lifetimes, which would smooth peaks and dips, are left out.", "A reflectance is a flat surface's at normal incidence, and the colour is that of its mirror reflection in daylight. They and ε are means over polarisations. The film is free-standing and has that mean ε, and the sunlight is AM1.5G. The sphere is far smaller than the wavelength, and a value for a range is a mean over photon energy.", "The lowest plasmon is taken as the first energy at which ε₁ rises through zero with an ε₂ under 2, or under 5 if that zero is sharp. The strongest peak of energy loss can lie far higher. Over 8 eV ε₁ often grazes zero, so the plasmon can be many eV wide, and another zero could have counted. Its energy hasn't been tested against measurement.", "The remaining notes are on the crystal's structure and ground state.", "A real form can lie above another if it is made at high pressure or temperature. DFT can also misrank two forms, as r²SCAN puts rutile above anatase, and hcp Co above bcc.", "r²SCAN binds trivalent Yb too weakly, by about 0.6 eV for each Yb atom beyond its usual error, and divalent YbCl₂ by 0.4, in our tests against measurement. It also puts Yb's filled 4f levels too high, which narrows the gap of a compound of divalent Yb or closes it.", "r²SCAN can give a metal moments that are too large, or that the real one lacks, and can choose the wrong order.", "r²SCAN's large moments on Mn made several metals' volumes over 5% too large in our tests."], "caution": "Some of these results are doubtful; see the notes after them.", "values": {"unscreened_plasma_energy_of_free_electrons_eV": 0.93, "polarisation_of_plasmon_and_onset": "along c", "lowest_plasmon_eV": 15.41, "interband_onset_eV": null, "reflectance_percent": {"450 nm": 47, "550 nm": 49, "633 nm": 48, "650 nm": 48}, "permittivity_at_633_nm": {"ε1": 9.7, "ε2": 20}, "interband_ε2": {"0.5 eV": 21, "0.75 eV": 23, "1 eV": 22, "1.25 eV": 18, "1.5 eV": 17, "2 eV": 20, "3 eV": 13, "5 eV": 8.2}, "colour_CIELAB": {"L*": 76, "a*": -1, "b*": 2, "C*": 3}, "sunlight_absorbed_by_an_opaque_piece_percent": 52, "daylight_through_a_10_nm_film_percent": 23, "width_of_hyperbolic_range_eV": null, "absorption_of_a_small_sphere_in_water_um2_per_um3": {"400 to 700 nm": 14, "700 to 1350 nm": 4.6}, "mean_interband_ε2_from_800_to_2500_nm": 20}, "structure": {"cell": {"a": 6.968, "c": 4.261}, "sites": [["Yb", "3f", 0.4233, 0, 0], ["Mn", "3g", 0.7636, 0, 0.5], ["Ge", "1a", 0, 0, 0], ["Ge", "2d", "1/3", "2/3", 0.5]], "relaxed_in": "r²SCAN", "starting_structure": "a measured one from the Crystallography Open Database"}, "ground_state": {"method": "r²SCAN", "program": "dft", "energy_above_hull_meV_per_atom": 17, "magnetic_order": "antiferromagnetic", "kind_of_order_is_decided_in_this_method": false}, "notes_on_the_results": {"notes": ["The free electrons' plasma energy is 0.93 eV (0.5 across c and 1.4 along c). The plasmon is given for light polarised along c, where the crystal conducts best. That polarisation's ε₁ first rises through zero at 0.43 eV, but with an ε₂ of 32 that is too damped to count as a plasmon. The lowest zero that is sharp, or has little loss, is the plasmon at 15.41 eV.", "Up to 8 eV, the mean ε₂ of the transitions between bands has a local peak of 21 at 2.1 eV. For light polarised along c, the ε₂ of the transitions between bands is already over 1 at 0.3 eV, the lowest energy that is looked at, so no onset is given. A clear window, in which it stays under 1 just above the plasmon, is looked for only where the plasmon lies under 5 eV.", "At 633 nm, depending on the polarisation, the reflectance runs from 43 to 53%, a contrast of 10 points.", "The absorption of a small sphere of it in water has no strong, clear peak between 0.5 and 5 eV, but rises to 59 μm² per μm³ by 5 eV. The sphere's plasmon needs ε₁ near −3.5 and a small ε₂.", "From 2.39 eV to 3.58 eV, ε₁ is negative for one polarisation and positive for another, and that is the widest of several such stretches. But to count as hyperbolic it has to be larger in size than ε₂ in both, and no such range is 0.05 eV wide. Within that stretch it comes nearest at 3.16 eV, where ε is −1.3 + 12i across c and 3.0 + 12i along c.", "These are the figures of the magnetic order that is given, and can change much with that order. The plasma energy and colour can be far off if the moments are false. Correlation, which makes the electrons of a narrow f band heavier, is left out, so the real plasma energies are probably lower. Its magnetic order, with its orbitals, has less symmetry than the structure, and so adds to any difference between polarisations. Domains, or warmth, would average that part out. r²SCAN misplaces the f levels of Yb, so the transitions from or to them are unreliable.", "The order of its spins splits polarisations that the structure makes alike, so its contrast between polarisations and any hyperbolic range may owe something to that order, and aren't given as values.", "The remaining notes are on the crystal's structure and ground state.", "The crystal lies 17 meV per atom above another structure of this formula, a measured one (COD 1531477) in space group Pnma.", "The magnetic order is undecided, since the lowest states are too close to rank with confidence.", "In its magnetic order, a distortion strains the crystal by up to 0.4% and shifts atoms by up to 0.02 Å, which is averaged out in the structure that is given.", "Spin–orbit coupling takes the ground state's density of states at the Fermi level from 1.06 to 2.37 per eV per atom. So large a change may come from a sharp peak, and is then unreliable."]}, "run_times": {"this_property": ["r²SCAN single point with independent-particle optics, with its SCF unconverged (18 atoms, 288 k-points, 163 empty bands, spin-polarised): 11 min on 16 vCPUs (AMD EPYC).", "r²SCAN single point with independent-particle optics (18 atoms, 288 k-points, 163 empty bands, k·p interpolation between the k-points, spin-polarised): 2.7 h on 32 vCPUs (Intel Xeon).", "Together these used 90 vCPU-hours."]}}